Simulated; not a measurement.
{"formula": "Cs2Li2ThSe4", "space_group": "C2/m", "property": "spin–orbit splittings at the band edges", "method": {"name": "r²SCAN with spin–orbit coupling", "program": "dft", "known_error": "In our tests on 11 semiconductors with no atom heavier than tellurium, r²SCAN's split-off energies were typically 5% under the measured ones (in Carrier and Wei, arXiv:cond-mat/0403409), while its gaps are usually too narrow, and its spin splittings have had only one test against measurement (Sakano et al., arXiv:1205.3005)."}, "notes": ["The bands, and so the gap, were made self-consistent with spin–orbit coupling, with no atom moved.", "The crystal has an inversion, which with time reversal keeps every level twofold, so no band's spins are split.", "Coordinates of k are in the reciprocal axes of the conventional cell.", "The remaining notes are on the crystal's structure and ground state.", "The gap in r²SCAN+rVV10 is typically 20 to 30% too narrow, by our tests."], "values": {"r²SCAN_gap_without_the_coupling_eV": 2.42, "r²SCAN_gap_with_the_coupling_eV": 2.4, "valence_top_at": "zone-boundary point k = (1, 0, −0.5)", "conduction_bottom_at": "zone-boundary point k = (1, 0, 0)", "valence_spin_splitting_meV": 0, "valence_spin_splitting_coefficient_α_eV_Å": 0, "conduction_spin_splitting_meV": 0, "conduction_spin_splitting_coefficient_α_eV_Å": 0}, "structure": {"cell": {"a": 15.838, "b": 4.366, "c": 8.232, "beta": 108.91}, "sites": [["Cs", "4i", 0.14, 0, 0.5632], ["Li", "4i", 0.3182, 0, 0.0143], ["Th", "2a", 0, 0, 0], ["Se", "4i", 0.1924, 0, 0.1534], ["Se", "4i", 0.4814, 0, 0.2256]], "relaxed_in": "r²SCAN+rVV10", "starting_structure": "a calculated one from the Alexandria database"}, "ground_state": {"method": "r²SCAN+rVV10", "program": "dft", "energy_above_hull_meV_per_atom": 0, "magnetic_order": "none"}, "notes_on_the_results": {"notes": ["Without the coupling, neither edge is a threefold level that lies clear of the other bands, so no split-off energy is given."]}, "run_times": {"this_property": ["r²SCAN single point, 2 runs (9 atoms): 12 s (36 k-points) and 24 s (144 k-points) on 4 vCPUs (Intel Xeon).", "r²SCAN single point with band energies, 3 runs (9 atoms, 36 k-points): from 13 s (bands at 11 k-points) to 30 s (bands at 86 k-points) on 4 vCPUs (Intel Xeon), summing to 57 s.", "r²SCAN+SOC single point with band energies (9 atoms, 36 k-points, with a search for the band edges over many further k-points): 21 s on 16 vCPUs (Intel Xeon).", "Together these used 12 vCPU-minutes."]}}